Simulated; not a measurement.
{"formula": "LiAuI6", "space_group": "P-1", "property": "band gap", "method": {"name": "HSE06, without phonons or spin–orbit coupling, but for the values that name the coupling", "program": "dft", "known_error": "In our one test on a compound with trivalent Cu, Ag or Au, the mixed-valent AgO, HSE06's gap was a few tenths of an eV narrower than the measured one, though it often overstates other metals' gaps between d levels."}, "notes": ["HSE06's band edges were sought on its k-mesh, at points where the ground state's bands lie at or near their edges, and where its own levels pointed to a narrower gap. So a place that symmetry doesn't fix is usually taken from those bands, and is only rough.", "The change that spin–orbit coupling makes to the gap is from HSE06 made self-consistent with it.", "Coordinates of k are in the reciprocal axes of the conventional cell."], "structure": {"cell": {"a": 4.409, "b": 7.23, "c": 10.465, "alpha": 92.8, "beta": 96.11, "gamma": 95.4}, "sites": [["Li", "1a", 0, 0, 0], ["Au", "1e", 0.5, 0.5, 0], ["I", "2i", 0.0679, 0.31, 0.8332], ["I", "2i", 0.3986, 0.1123, 0.5935], ["I", "2i", 0.4875, 0.7869, 0.8486]], "relaxed_in": "r²SCAN+rVV10", "starting_structure": "a guess, made by putting other elements into another crystal's structure, and relaxing or resizing it with learned potentials"}, "values": {"band_gap_eV": 1.42, "gap_type": "indirect, but nearly direct", "valence_top_at": "near k = (−0.15, 0.45, 0.02)", "conduction_bottom_at": "zone-boundary point k = (0, 0.5, 0)", "least_direct_gap_eV": 1.44, "least_direct_gap_at": "near k = (−0.05, 0.5, 0.01)", "band_gap_with_spin_orbit_eV": 1.22, "gap_type_with_spin_orbit": "indirect", "least_direct_gap_with_spin_orbit_eV": 1.35}, "ground_state": {"method": "r²SCAN+rVV10", "program": "dft", "energy_above_hull_meV_per_atom": 30, "band_gap_eV": 0.97, "band_gap_with_spin_orbit_eV": 0.81, "magnetic_order": "none"}, "notes_on_the_results": {"notes": ["At their nearest, the two edges' k-points lie 0.22 Å⁻¹ apart.", "In hindsight, the test on AgO probably shows no error of HSE06's."]}, "run_times": {"this_property": ["HSE06 single point with band energies (8 atoms, 48 k-points, bands at 4 k-points): 17 s on 32 vCPUs (AMD EPYC).", "HSE06 single point with band energies (8 atoms, 16 k-points, bands at 3 k-points): 10 s on 16 vCPUs (Intel Xeon).", "HSE06+SOC single point with band energies (8 atoms, 16 k-points, bands at 3 k-points): 1.7 min on 16 vCPUs (Intel Xeon).", "Together these used 39 vCPU-minutes."]}}